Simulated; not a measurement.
{"formula": "AgBO2", "space_group": "Cc", "property": "effective masses", "method": {"name": "r²SCAN without spin–orbit coupling or phonons, as the bare bands' conductivity masses, averaged over each edge's carriers at 300 K", "program": "The DFT code and BoltzTraP2 26.3.1", "known_error": "In our tests against HSE06 with spin–orbit coupling, r²SCAN's mean masses were 8% off for the electrons of 12 semiconductors and 13% off for the holes of nine, which were mostly too light."}, "notes": ["A carrier's mass is the harmonic mean over directions.", "The distance to the next band is the least at one k-point, among the states within 0.1 eV of the edge.", "Coordinates of k are in the reciprocal axes of the conventional cell.", "The remaining notes are on the crystal's structure and ground state.", "r²SCAN puts Cu's and Ag's filled d levels too high, so such a compound's gap is typically 0.8 to 1.5 eV too narrow, and can close."], "caution": "The crystal's structure or ground state is in some doubt; see the notes after the results.", "structure": {"cell": {"a": 4.271, "b": 12.303, "c": 4.412, "beta": 99.61}, "sites": [["Ag", "4a", 0, 0.2404, 0], ["B", "4a", 0.1449, 0.0494, 0.6109], ["O", "4a", 0.0839, 0.0366, 0.293], ["O", "4a", 0.2608, 0.1448, 0.7309]], "relaxed_in": "r²SCAN", "starting_structure": "a calculated one from the Open Quantum Materials Database"}, "values": {"electron_mass_mₑ": 0.85, "electron_masses_by_direction_mₑ": {"at 37° from a": 0.64, "along b": 0.85, "at 37° from the normal to the ab plane": 1.3}, "electron_density_of_states_mass_mₑ": 0.88, "effective_density_of_conduction_states_at_300_K_per_cm3": 2.1e+19, "conduction_bottom_at": "Γ", "distance_to_the_next_conduction_band_eV": 2.4, "hole_mass_mₑ": 1.2, "hole_masses_by_direction_mₑ": {"at 34° from the normal to the ab plane": 0.62, "at 34° from a": 1.2, "along b": 16}, "hole_density_of_states_mass_mₑ": 1.8, "effective_density_of_valence_states_at_300_K_per_cm3": 6.1e+19, "valence_top_at": "zone-boundary point k = (0, 1, 0)", "distance_to_the_next_valence_band_eV": 1.48}, "ground_state": {"method": "r²SCAN", "program": "dft", "energy_above_hull_meV_per_atom": 63, "magnetic_order": "none"}, "notes_on_the_results": {"notes": ["The remaining notes are on the crystal's structure and ground state.", "Another structure of this formula, one from the Materials Project in space group Pbcn, lies 63 meV per atom below the crystal."]}, "run_times": {"this_property": ["r²SCAN single point with band energies (8 atoms, 80 k-points, bands at 153 k-points): 12 s on 4 vCPUs (AMD EPYC).", "r²SCAN single point with band energies, 4 runs (8 atoms, 80 k-points): from 8 s (bands at 287 k-points) to 15 s (bands at 320 k-points) on 16 vCPUs, summing to 43 s.", "BoltzTraP2, band interpolation and Boltzmann transport (8 atoms, 2 bands, 670 irreducible k-points): 9 s on 4 vCPUs (Intel Xeon).", "Together these used 13 vCPU-minutes."]}}